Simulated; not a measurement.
{"formula": "SrZnCl4", "space_group": "I4_1/a", "property": "Seebeck coefficient against doping and temperature", "of": {"carriers": "electrons"}, "method": {"name": "Boltzmann equation at a constant relaxation time, on r²SCAN's bands with spin–orbit coupling and without rVV10", "program": "The DFT code and BoltzTraP2 26.3.1", "known_error": "In our only tests with gaps over 1 eV in r²SCAN, on three oxides and TiCoSb, whose gaps reach 2.2 eV, it fell short of all 14 measured coefficients, typically by a third."}, "notes": ["BoltzTraP2 interpolated the bands from 100 k-points that symmetry leaves distinct, and misses further points near the edges by about 1 meV.", "Each mass is that of one parabolic band with as many electrons and the same conductivity or Seebeck coefficient.", "The values without an axis are for grains of all orientations side by side.", "While one sign of carrier conducts, the coefficient depends on how the relaxation time changes with energy, and not on its length. The second set of values has scattering in proportion to the density of states, which in doped crystals missed measurements by more, nearly always falling short, and sometimes had the wrong sign.", "Doping only moves the Fermi level in the static crystal's bands, which is crude at 10²¹ per cm³. Phonon drag and polarons are left out, and whether the crystal can be so doped or so heated isn't calculated.", "The remaining notes are on the crystal's structure and ground state.", "The gap of a halide in r²SCAN+rVV10 is typically 25 to 35% too narrow, by our tests."], "caution": "The crystal's structure or ground state is in some doubt; see the notes after the results.", "values": {"net_doping_per_cm3": [1e+18, 1e+19, 1e+20, 1e+21], "seebeck_coefficient_microvolt_per_K": {"300 K": [-390, -202, -95, -59], "600 K": [-537, -346, -199, -95], "900 K": [-642, -446, -267, -115]}, "seebeck_coefficient_with_scattering_by_density_of_states_microvolt_per_K": {"300 K": [-335, -152, -4, -22], "600 K": [-428, -234, -62, -16], "900 K": [-503, -307, -124, -22]}, "seebeck_coefficient_by_axis_microvolt_per_K": {"a": {"300 K": [-391, -203, -100, -61], "600 K": [-543, -352, -206, -98], "900 K": [-649, -453, -273, -117]}, "c": {"300 K": [-388, -200, -83, -51], "600 K": [-519, -327, -177, -85], "900 K": [-619, -423, -246, -105]}}, "conductivity_over_relaxation_time_1e18_per_ohm_m_s": {"300 K": [0.062, 0.62, 5.4, 38], "600 K": [0.054, 0.53, 4.7, 35], "900 K": [0.043, 0.42, 4.0, 30]}, "conductivity_over_relaxation_time_by_axis_1e18_per_ohm_m_s": {"a": {"300 K": [0.067, 0.66, 5.9, 45], "600 K": [0.059, 0.59, 5.4, 42], "900 K": [0.049, 0.49, 4.6, 36]}, "c": {"300 K": [0.053, 0.52, 4.3, 23], "600 K": [0.043, 0.42, 3.5, 21], "900 K": [0.031, 0.3, 2.7, 18]}}, "fermi_level_above_the_conduction_band_bottom_eV": {"300 K": [-0.05, 0.02, 0.15, 0.32], "600 K": [-0.17, -0.05, 0.1, 0.3], "900 K": [-0.34, -0.16, 0.03, 0.28]}, "conductivity_mass_in_electron_masses": {"300 K": [0.45, 0.46, 0.52, 0.75], "600 K": [0.52, 0.53, 0.6, 0.81], "900 K": [0.66, 0.66, 0.71, 0.93]}, "seebeck_mass_in_electron_masses": {"300 K": [0.45, 0.46, 0.73, 2.0], "600 K": [0.7, 0.73, 1.0, 1.7], "900 K": [1.1, 1.1, 1.2, 1.4]}, "highest_power_factor_over_relaxation_time_1e10_W_per_m_K2_s": {"300 K": 14, "600 K": 34, "900 K": 45}, "doping_at_that_power_factor_per_cm3": {"300 K": 6e+20, "600 K": 6e+20, "900 K": 6e+20}, "seebeck_coefficient_at_that_power_factor_microvolt_per_K": {"300 K": -74, "600 K": -123, "900 K": -155}, "with_a_coefficient_of_at_least_100_microvolt_per_K": {"highest_power_factor_over_relaxation_time_1e10_W_per_m_K2_s": {"300 K": 3.5}, "doping_at_that_power_factor_per_cm3": {"300 K": 6e+19}, "seebeck_coefficient_at_that_power_factor_microvolt_per_K": {"300 K": -100}}, "gap_of_these_bands_eV": 5.23}, "structure": {"origin_choice": 2, "cell": {"a": 6.468, "c": 14.276}, "sites": [["Sr", "4a", 0, 0.25, 0.125], ["Zn", "4b", 0, 0.25, 0.625], ["Cl", "16f", 0.1572, 0.0078, 0.2927]], "relaxed_in": "r²SCAN+rVV10", "starting_structure": "a calculated one from the Materials Project"}, "ground_state": {"method": "r²SCAN+rVV10", "program": "dft", "energy_above_hull_meV_per_atom": 0, "magnetic_order": "none"}, "notes_on_the_results": {"notes": ["The bands have a gap of 5.23 eV, against a gap of 5.26 eV without spin–orbit coupling.", "Within 0.3 eV of their bottom, the conduction bands have minima at Γ (one valley) and at a point near k = (0.57, 0.15, 0.02) (4 valleys, 0.19 eV higher). Here k is in the reciprocal axes of the conventional cell. Valleys with a barrier of under 15 meV between them count as one.", "The highest power factor is sought among the dopings of 10¹⁷ to 10²¹ per cm³ that give the coefficient the carriers' own sign, and leave the Fermi level within 0.5 eV of the gap. At 300 K its coefficient is under 100 μV/K in size, so the carriers' own conduction of heat would leave a poor thermoelectric.", "The remaining notes are on the crystal's structure and ground state.", "Only estimates put some other structures of this formula higher, so one may still be lower. They rest partly on a stored DFT result in the DFT code's r²SCAN, shifted by a fit to the scale of the DFT code's r²SCAN+rVV10, and partly on a structure that a learned potential relaxed, and DFT didn't."]}, "run_times": {"this_property": ["r²SCAN single point, 2 runs (12 atoms): 7 s (32 k-points) and 14 s (128 k-points) on 4 vCPUs (AMD EPYC).", "r²SCAN single point with band energies, 2 runs (12 atoms, 32 k-points): 7 s (bands at 3 k-points) and 16 s (bands at 49 k-points) on 4 vCPUs (AMD EPYC).", "r²SCAN+SOC single point with band energies, 3 runs (12 atoms, 32 k-points): from 11 s (bands at 24 k-points) to 25 s (bands at 80 k-points) on 16 vCPUs (AMD EPYC), summing to 48 s.", "BoltzTraP2, band interpolation and Boltzmann transport (12 atoms, 16 bands, 100 irreducible k-points): 8 s on 4 vCPUs (AMD EPYC).", "BoltzTraP2, band interpolation and search for valleys (12 atoms, 16 bands, 100 irreducible k-points): 3 s on 4 vCPUs (AMD EPYC).", "Together these used 16 vCPU-minutes."]}}